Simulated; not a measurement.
{"title": "CH₃* + H* → CH₄(g), at two bonded surface atoms (In–CH₃ and N–H) on InN(11-20)", "sort": "recombinative desorption", "process": "epitaxy on InN from the vapour, or its doping, pretreatment or contamination", "equation": "CH₃* + H* → CH₄(g)", "surface": "InN(11-20): the unreconstructed a-plane. It is clean but for the reacting site. The site is two bonded surface atoms (In and N), of which the first bears CH₃ and the second H. In the equation, * marks a group on the surface.", "series": [{"series": "recombinative desorption, as the crystal changes (reaction: CH₃* + H* → CH₄(g); face: (11-20); cover of the other sites: none; site: two bonded surface atoms)", "what_changes": "the crystal", "here": "InN, at two bonded surface atoms (In–CH₃ and N–H)"}, {"series": "recombinative desorption, as the face changes (reaction: CH₃* + H* → CH₄(g); crystal: InN; cover of the other sites: none; at two bonded surface atoms (In–CH₃ and N–H))", "what_changes": "the face", "here": "(11-20)"}, {"series": "recombinative desorption, as the reaction changes (crystal: InN; face: (11-20); cover of the other sites: none; site: two bonded surface atoms)", "what_changes": "the reaction", "here": "CH₃* + H* → CH₄(g), at two bonded surface atoms (In–CH₃ and N–H)"}], "method": {"slab": "The slab has 5 atomic layers, and was built at the bulk's r²SCAN+rVV10 lattice constants. Its lowest layer is held, as is the underside's ending of H. The top's reconstruction and cover were chosen, and weren't tested against others. For this record DFT relaxed all but the 32 held atoms of the slab's 101 (In₄₀CH₂₀N₄₀), in a periodic cell of 12.25 by 11.41 Å at 90° (1.40 nm²) that is 25 Å high.", "dft": "Plane-wave PAW DFT in our DFT code, with a cutoff of 510 eV (around which the plane waves fade out), a 2×2 mesh of k-points shifted from Γ by 0.5 and 0.5 of a step, Gaussian smearing of 0.02 eV and a dipole correction. Each gas is one molecule in a box, at the same cutoff. Structures were converged on r²SCAN+rVV10's own forces, to 0.03 eV/Å unless a doubt says otherwise, by our optimiser, in which a learned potential only chooses the next point. Each energy is then a single point with a search for lower electronic states, magnetic ones included. The values in HSE06-D3(BJ), rev-vdW-DF2, RPBE and ωB97M-V are such single points on r²SCAN+rVV10's structures, and not those methods' own minima or saddles. RPBE has no dispersion term, so can put a state that dispersion binds, as it does a large adsorbed molecule, far too high.", "search": "Paths were searched with the potential PET-MAD (PET-MAD-S 1.6, learned from r²SCAN without spin), with D3(BJ) added. From 1 choice of reacting atoms it relaxed 99 poses with the bonds half made, tried to climb from 5 of them to saddles, and drove the bonds from 10 other starts, and found 15 paths, repeats included. 3 of the lowest paths were then tried in DFT. The record gives one that runs downhill from the gas if there is one, and otherwise the lowest, preferring those without side reactions. Each saddle has a negative curvature in DFT, and was followed down on both sides. A lower path, or another reaction altogether, may exist.", "zero_point_terms": "They are harmonic, from the vibrations of 11 atoms at and around the reacting bonds, with all the others held. Each is for r²SCAN+rVV10's own states, and needn't suit a method whose value is between others.", "warnings": "The optimiser's points go through the program's interface for dynamics, which can warn of a trajectory's energy whenever the search jumps to an unrelated structure. A real change of electronic state at a given structure shows against its single point, and is then listed as a doubt."}, "known_errors": ["This sort of step missed our check against measurements. Against 6 measured barriers to the desorption of H₂ from Si, Ge and diamond, and of HCl and HBr from Ge, with zero-point terms added and the lowest of our mechanisms for each, r²SCAN+rVV10 was off by 0.33 eV on average (15% of their mean size), and too high in 4. On the same structures the error was 0.34 eV (15%) in HSE06-D3(BJ), 0.43 eV (19%) in rev-vdW-DF2, 0.49 eV (21%) in RPBE. Of 8 differences over 0.3 eV between those cases, r²SCAN+rVV10 had the right sign in 8, and was off by 0.63 eV (39%) on average. Most of the references rest on desorption peaks with an assumed prefactor, and are uncertain by about 15%. The largest misses, on diamond, are each for one mechanism. ", "In 94 random steps of this kind, a second search with two to four times the tries found a path more than 0.1 eV lower, or one with no barrier, in 6, where barriers averaged 1.0 eV. Six slower ones hadn't ended, and neither search can find a mechanism that wasn't among its routes.", "On our structures, mostly of non-metals, VASP's single points repeated 133 of r²SCAN+rVV10's barriers to 0.008 eV on average (1% of their mean size), and 159 reaction energies to 0.012 eV (1%). A finer k-mesh moved such values by under 0.01 eV on average (under 1%), and by 0.17 eV at most.", "Energies are electronic ones, extrapolated to no smearing, with no zero-point, thermal or entropy terms and no spin–orbit coupling. They hold for this slab and coverage, and the slab's size wasn't varied for this case."], "doubts": ["Some of these results are doubtful; see the notes after them."], "reacting_bonds": {"site_and_mechanism": "the two groups join and leave", "bonds_to_form": ["C98–H97"], "bonds_to_break": ["In10–C98", "N7–H97"]}, "outcome": "One saddle was found on the path.", "values": [{"quantity": "barrier, for a later part of the step", "definition": "The energy of the saddle less that of the surface before the step. The path itself starts 0.21 eV above the latter, and no barrier between those two was calculated.", "eV": {"r²SCAN+rVV10": 1.64, "HSE06-D3(BJ)": 1.77, "rev-vdW-DF2": 1.58, "RPBE": 1.67, "ωB97M-V": 1.92}, "agreement": "The slab's 4 methods with dispersion span 0.34 eV, or 21% of r²SCAN+rVV10's value.", "zero_point_term_to_add_eV": {"r²SCAN+rVV10": -0.15}}, {"quantity": "reverse barrier, for a part of the step", "definition": "The energy of the saddle less that of the path's end.", "eV": {"r²SCAN+rVV10": 0.89, "HSE06-D3(BJ)": 0.93, "rev-vdW-DF2": 0.88, "RPBE": 1.01, "ωB97M-V": 1.04}, "agreement": "The slab's 4 methods with dispersion span 0.16 eV, or 18% of r²SCAN+rVV10's value.", "zero_point_term_to_add_eV": {"r²SCAN+rVV10": -0.14}}, {"quantity": "reaction energy", "definition": "The energy of the products apart less that of the surface before the step. It's negative where the step releases energy. The surface after is the lowest of 2 relaxed forms.", "eV": {"r²SCAN+rVV10": 1.05, "HSE06-D3(BJ)": 1.16, "rev-vdW-DF2": 0.9, "RPBE": 0.52, "ωB97M-V": 1.2}, "agreement": "The slab's 4 methods with dispersion agree on the sign, and span 0.30 eV, or 29% of r²SCAN+rVV10's value. RPBE, without dispersion, has the same sign as r²SCAN+rVV10.", "zero_point_term_to_add_eV": {"r²SCAN+rVV10": -0.05}}, {"quantity": "reaction energy before anything leaves", "definition": "The energy of the path's end less that of the surface before the step.", "eV": {"r²SCAN+rVV10": 0.75, "HSE06-D3(BJ)": 0.84, "rev-vdW-DF2": 0.71, "RPBE": 0.66, "ωB97M-V": 0.88}, "agreement": "The slab's 4 methods with dispersion agree on the sign, and span 0.17 eV, or 23% of r²SCAN+rVV10's value. RPBE, without dispersion, has the same sign as r²SCAN+rVV10.", "zero_point_term_to_add_eV": {"r²SCAN+rVV10": -0.01}}, {"quantity": "desorption energy of what leaves", "definition": "The energy of the products apart less that of the path's end. It includes the surface's relaxation afterwards, and no barrier to it was searched for.", "eV": {"r²SCAN+rVV10": 0.3, "HSE06-D3(BJ)": 0.32, "rev-vdW-DF2": 0.2, "RPBE": -0.14, "ωB97M-V": 0.32}, "agreement": "The slab's 4 methods with dispersion agree on the sign, and span 0.12 eV, or 40% of r²SCAN+rVV10's value. RPBE, without dispersion, has the opposite sign to r²SCAN+rVV10.", "zero_point_term_to_add_eV": {"r²SCAN+rVV10": -0.04}}], "notes": ["No rate is given, since the barrier or the vibrations that were calculated don't support one."], "states": {"about": "All of these are r²SCAN+rVV10's, unless a key names another method. An atom's number is its place in the cell, and a bonded neighbour is any atom within about 1.3 times the sum of the covalent radii, which at a saddle can be a mere contact. Energies count from the surface before the step, with any arriving gas far away. An imaginary wavenumber is from DFT's curvature along a direction that the optimiser's model gave, so its size is a lower limit. Stiff vibrations are the harmonic ones above 1300 cm⁻¹, of the atoms around the reacting bonds alone. A slab's gap and edges are those of the whole thin slab at its k-points, surface states and underside included, so they aren't the material's own. Those points omit Γ, so they can overstate even the slab's gap, and serve only to compare states. Where a molecule has no bound empty level, its LUMO is a state of its box. The dipole is the whole cell's, and is positive where its positive end is on top.", "in_order": [{"state": "the surface before the step", "is": "a minimum", "energy_eV": 0.0, "lengths_Å": {"C98–H97": 3.71, "In10–C98": 2.16, "N7–H97": 1.02}, "stiff_vibrations_per_cm": [1443, 1467, 3026, 3124, 3131, 3433], "bonded_neighbours_Å": {"N7": "H97 1.02, In5 2.12, In25 2.17, In10 2.28", "In10": "N12 2.10, N24 2.22, N7 2.28, C98 2.16", "H97": "N7 1.02", "C98": "H101 1.09, H99 1.09, H100 1.09, In10 2.16"}, "bader_charges_e": {"N7": -1.4, "In10": 1.46, "H97": 0.34, "C98": -0.38}, "gap_eV": {"r²SCAN+rVV10": 1.26, "HSE06-D3(BJ)": 1.91}, "band_edges_from_the_vacuum_eV": {"r²SCAN+rVV10": {"highest_filled": -5.24, "lowest_empty": -3.98}, "HSE06-D3(BJ)": {"highest_filled": -5.62, "lowest_empty": -3.7}}, "dipole_e_Å": 0.45}, {"state": "the path's start", "is": "a minimum", "energy_eV": 0.21, "lengths_Å": {"C98–H97": 2.67, "In10–C98": 4.01, "N7–H97": 1.02}, "other_bonds_since_the_reactants": "In13–C98 formed"}, {"state": "the saddle", "is": "a saddle", "energy_eV": 1.64, "lengths_Å": {"C98–H97": 1.39, "In10–C98": 3.67, "N7–H97": 1.36}, "angles_deg": {"In10–C98–H97": 34, "N7–H97–C98": 172}, "imaginary_wavenumber_per_cm": 1437, "stiff_vibrations_per_cm": [1437, 1464, 1509, 2917, 3031, 3109], "bonded_neighbours_Å": {"N7": "In5 2.11, In10 2.12, In25 2.18", "In10": "N12 2.04, N24 2.11, N7 2.12", "H97": "C98 1.39", "C98": "H101 1.09, H100 1.09, H99 1.11, H97 1.39, In13 2.47"}, "bader_charges_e": {"N7": -1.45, "In10": 1.41, "H97": 0.38, "C98": -0.41}, "gap_eV": {"r²SCAN+rVV10": 1.38, "HSE06-D3(BJ)": 2.01}, "dipole_e_Å": 0.49, "other_bonds_since_the_reactants": "In13–C98 formed"}, {"state": "the path's end", "is": "a minimum", "energy_eV": 0.75, "lengths_Å": {"C98–H97": 1.09, "In10–C98": 4.37, "N7–H97": 2.64}, "bonded_neighbours_Å": {"N7": "In5 2.06, In10 2.08, In25 2.14", "In10": "N12 2.06, N7 2.08, N24 2.14", "H97": "C98 1.09", "C98": "H100 1.09, H101 1.09, H99 1.09, H97 1.09"}, "bader_charges_e": {"N7": -1.44, "In10": 1.42, "H97": 0.02, "C98": -0.09}, "gap_eV": {"r²SCAN+rVV10": 1.5, "HSE06-D3(BJ)": 2.14}, "dipole_e_Å": 0.52}, {"state": "the surface after the step", "is": "a minimum", "bonded_neighbours_Å": {"N7": "In5 2.06, In10 2.08, In25 2.14", "In10": "N12 2.06, N7 2.08, N24 2.14"}, "bader_charges_e": {"N7": -1.43, "In10": 1.43}, "gap_eV": {"r²SCAN+rVV10": 1.49, "HSE06-D3(BJ)": 2.12}, "band_edges_from_the_vacuum_eV": {"r²SCAN+rVV10": {"highest_filled": -5.56, "lowest_empty": -4.07}, "HSE06-D3(BJ)": {"highest_filled": -5.89, "lowest_empty": -3.77}}, "dipole_e_Å": 0.4}, {"state": "the leaving gas", "is": "a molecule of CH₄", "lengths_Å": {"C98–H97": 1.09}, "bonded_neighbours_Å": {"H97": "C98 1.09", "C98": "H101 1.09, H97 1.09, H100 1.09, H99 1.09"}, "bader_charges_e": {"H97": -0.01, "C98": 0.02}, "homo_lumo_gap_eV": {"r²SCAN+rVV10": 9.74, "HSE06-D3(BJ)": 10.18}}]}, "structures": {"about": "Positions in Å of the reacting groups and the atoms that hold them, with the vacuum along +z. The slab is periodic in its plane, so two bonded atoms may be printed a cell apart. The minima and saddles are r²SCAN+rVV10's.", "the path's start": "In5 5.30 2.85 14.32; N7 5.14 4.98 14.47; In10 7.05 5.98 14.32; N12 7.11 7.99 14.52; In13 5.05 8.65 14.74; N24 8.13 5.03 12.76; In25 4.03 5.80 12.72; H97 4.66 5.31 15.31; C98 4.07 7.66 16.42; H99 3.63 8.41 17.08; H100 3.26 7.03 16.06; H101 4.79 7.07 16.98", "the saddle": "In5 5.27 3.07 14.35; N7 5.10 5.16 14.54; In10 7.07 5.92 14.30; N12 7.20 7.94 14.54; In13 5.18 8.57 14.51; N24 8.17 5.02 12.74; In25 4.05 5.77 12.72; H97 4.66 6.19 15.31; C98 4.19 7.12 16.24; H99 3.92 8.17 16.42; H100 3.22 6.63 16.32; H101 4.82 6.84 17.09", "the path's end": "In5 5.29 3.02 14.33; N7 5.07 5.06 14.55; In10 6.97 5.88 14.33; N12 7.19 7.92 14.54; In13 5.27 8.72 14.36; N24 8.16 5.05 12.76; In25 4.07 5.75 12.79; H97 4.38 6.95 16.26; C98 3.88 7.79 16.75; H99 3.03 8.13 16.15; H100 3.50 7.42 17.70; H101 4.56 8.61 16.96"}, "notes_on_the_results": {"doubts": ["As relaxed, the path's start differs from the surface as it was built and described: it has gained 1 In–C bond and has lost 1 In–C bond.", "At the path's start In10–C98 parted already. No saddle was located for that, and one may lie higher."]}, "run_times": ["relaxations with the learned potential PET-MAD and D3(BJ) (101 atoms): 31 s on 8 vCPUs (Intel Xeon).", "search for the step's paths with the learned potential PET-MAD and D3(BJ) (101 atoms): 1,011 s on 16 vCPUs (AMD EPYC).", "r²SCAN+rVV10 relaxation in our DFT code, with the learned potential PET-MAD choosing the steps, 3 runs (96 to 101 atoms): 70 to 154 s each on 16 vCPUs (AMD EPYC, Intel Xeon 6975P-C).", "r²SCAN+rVV10 single point in our DFT code, with a search for lower electronic states, 7 runs (96 to 101 atoms): 87 to 282 s each on 16 vCPUs (AMD EPYC, Intel Xeon).", "r²SCAN+rVV10 search for saddles and their ends in our DFT code, with the learned potential PET-MAD choosing the steps (101 atoms): 1,804 s on 16 vCPUs (Intel Xeon).", "r²SCAN+rVV10 relaxation of a molecule in our DFT code, with the learned potential PET-MAD choosing the steps (5 atoms): 14 s on 8 vCPUs (AMD EPYC).", "r²SCAN+rVV10 single point of a molecule in our DFT code, with a search for lower electronic states (5 atoms): 21 s on 8 vCPUs (AMD EPYC).", "rev-vdW-DF2 single point of a molecule in our DFT code, with a search for lower electronic states (5 atoms): 13 s on 8 vCPUs (AMD EPYC).", "RPBE single point of a molecule in our DFT code, with a search for lower electronic states (5 atoms): 9 s on 8 vCPUs (AMD EPYC).", "HSE06-D3(BJ) single point of a molecule in our DFT code, with a search for lower electronic states (5 atoms): 15 s on 8 vCPUs (AMD EPYC).", "ωB97M-V single point of a molecule in our DFT code, with a search for lower electronic states (5 atoms): 35 s on 8 vCPUs (AMD EPYC).", "rev-vdW-DF2 single point in our DFT code, with a search for lower electronic states (101 atoms): 413 s on 16 vCPUs (Intel Xeon).", "RPBE single point in our DFT code, with a search for lower electronic states (101 atoms): 89 s on 16 vCPUs (AMD EPYC).", "HSE06-D3(BJ) single point in our DFT code, with a search for lower electronic states (101 atoms): 606 s on 16 vCPUs (AMD EPYC).", "ωB97M-V single point in our DFT code, with a search for lower electronic states (101 atoms): 4,655 s on 16 vCPUs (Intel Xeon).", "rev-vdW-DF2 single points on 3 structures in our DFT code, with a search for lower electronic states (101 atoms): 439 s on 16 vCPUs (Intel Xeon).", "RPBE single points on 3 structures in our DFT code, with a search for lower electronic states (101 atoms): 167 s on 16 vCPUs (AMD EPYC).", "HSE06-D3(BJ) single points on 3 structures in our DFT code, with a search for lower electronic states (101 atoms): 3,047 s on 16 vCPUs (Intel Xeon).", "ωB97M-V single points on 3 structures in our DFT code, with a search for lower electronic states (101 atoms): 13,023 s on 16 vCPUs (Intel Xeon).", "r²SCAN+rVV10 force constants by finite differences in our DFT code, 4 runs (96 to 101 atoms): 948 to 2,562 s each on 16 vCPUs (AMD EPYC, Intel Xeon).", "r²SCAN+rVV10 force constants by finite differences in our DFT code (5 atoms): 61 s on 8 vCPUs (AMD EPYC)."]}